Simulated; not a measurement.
{"formula": "LaCr2CmO6", "space_group": "Pmc2_1", "property": "magnetic ordering temperature, exchange couplings and magnons", "method": {"name": "r²SCAN linear response, with a classical Monte Carlo", "program": "The DFT code and UppASD 6.0.2", "known_error": "On insulators it came within a fifth of the measured ordering temperature for 10 of 16 in our first test, but within a quarter for only 3 of 11 in a second, where it gave 0.5 to 5 times the measured one."}, "notes": ["These values belong to the calculated collinear order, which may well not be the real one, and another order would have others.", "The spins are turned slightly, with all the electrons free to relax, and the energy is mapped on E = −Σ J e·e over pairs of unit vectors, so a positive J favours parallel spins.", "The response is on a k-mesh of 90 points, with 212 empty bands and a smearing of 0.05 eV.", "The response leaves out the U with which the crystal was relaxed.", "The Curie–Weiss temperature is much rougher than an ordering temperature, and can have the wrong sign where couplings compete.", "For Cr, Mn, Fe and Ni, r²SCAN's couplings are about 1.1 to 1.7 times too strong (judging by Alaei et al., arXiv:2504.15764). Classical spins order too low, which partly hides that in the temperature.", "The remaining notes are on the crystal's structure and ground state.", "Nearly all the compounds of Cm from which the hull is built are copies of like elements' compounds, so a missing competing phase is likelier than usual.", "In our tests on oxides, the gap in r²SCAN with a U missed measured ones by 0.5 eV on average, and was about as often too wide as too narrow.", "r²SCAN+U can choose the wrong magnetic order, or give one to a crystal that really has none."], "caution": "Some of these results are doubtful; see the notes after them.", "values": {"neel_temperature_K": null}, "structure": {"cell": {"a": 7.744, "b": 5.456, "c": 5.515}, "sites": [["La", "2a", 0, 0.2428, 0], ["Cr", "4c", 0.253, 0.2484, 0.4661], ["Cm", "2b", 0.5, 0.2602, 0.9205], ["O", "2a", 0, 0.3203, 0.4542], ["O", "2b", 0.5, 0.1651, 0.488], ["O", "4c", 0.2133, 0.0383, 0.7541], ["O", "4c", 0.2961, 0.4631, 0.1799]], "relaxed_in": "r²SCAN+U (U = 1 eV on Cr)", "starting_structure": "a guess, made by putting other elements into another crystal's structure, with its cell estimated from like compounds, by learned potentials and a fit to DFT's volumes"}, "ground_state": {"method": "r²SCAN+U", "program": "dft", "energy_above_hull_meV_per_atom": 3, "magnetic_order": "antiferromagnetic"}, "notes_on_the_results": {"notes": ["Because of the f moments of Cm, none of the figures below is given as a value.", "In this calculation it is an insulator. Its spins are Cr 2.92 and Cm 6.97 μB, with what they induce around them. Spin–orbit coupling is left out, and the functional describes the f moments of Cm badly, so what follows may be far from the truth.", "The chief couplings in meV, each with the first atom's number of such neighbours and how their spins lie: Cr–Cm −9.7 (1 at 3.15 Å, half opposed), −5.6 (1 at 3.30 Å, half opposed), −3.5 (1 at 3.38 Å, half opposed), −2.3 (1 at 3.57 Å, half opposed); Cm–Cm −2.2 (2 at 3.80 Å, opposed); Cr–Cr −8.0 (1 at 3.82 Å, opposed), −11.3 (2 at 3.87 Å, opposed), −10.8 (2 at 3.89 Å, opposed), −13.1 (1 at 3.92 Å, opposed).", "All of one atom's couplings add up to: Cr +63.6, Cm +7.46 meV. In such a sum each counts as positive where it favours this order. The model fades them out between 7 and 14 Å, and each sum is of the faded ones, though the chief couplings are given whole. In the model, parallel spins lie 60 meV per spin above this order, with the structure held.", "Cooled in UppASD, the model ends in a spiral or canted state, 0.19 meV per spin below this order. That gain is 0.9% of the cooled state's energy. In that state the Cr–Cm pairs at 3.15 Å that are parallel in this order have a mean cosine of −0.20, and the Cr–Cm pairs at 3.15 Å that are opposed in this order have a mean cosine of −0.19.", "In a classical Monte Carlo (UppASD) the cooled state orders at 164 K, against 245 K in mean field. That state isn't the collinear order that was calculated. Couplings from small turns may not hold so far from the calculated order, so they suggest only that turning some spins would lower it. The Curie–Weiss temperature is −187 K for these classical spins.", "With the same couplings, quantum spins that all had one S would have mean-field and Curie–Weiss temperatures (S + 1)/S times as large as these classical ones. But the model's moments differ in size, and if the real spins do too, no such factor holds."]}, "run_times": {"this_property": ["r²SCAN single point (20 atoms, 72 k-points, spin-polarised, light settings): 49 s on 16 vCPUs (Intel Xeon).", "r²SCAN single point with exchange couplings (20 atoms, 90 k-points, spin-polarised): 19 min on 16 vCPUs (Intel Xeon).", "UppASD, classical Heisenberg Monte Carlo temperature scan with the model's ground state (6 spins and 876 couplings per cell, supercells of some thousands of spins): 49 s on 16 vCPUs (AMD EPYC).", "Together these used 5.6 vCPU-hours."]}}